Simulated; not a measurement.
{"formula": "ZnTa2O6", "space_group": "P4_2/mnm", "property": "core-level binding energy in X-ray photoemission", "of": {"line": "Zn 2p3/2"}, "method": {"name": "HSE06 without the valence electrons' spin–orbit coupling, with a core electron taken out of one atom in a supercell of 72 atoms, and the valence electrons relaxed (ΔSCF)", "program": "dft", "known_error": "In our tests without moments, this calculation in HSE06 put 15 measured lines of elements past Ti too low by 0.4 to 2.8 eV, so only differences between one element's crystals should be set against measurements."}, "notes": ["The hole leaves the supercell charged. The DFT code adds 0.43 eV for its periodic images, with the electrons' permittivity of 5.0 to 5.3 that it gives in r²SCAN.", "Counted from the valence band's top, an energy tells as much of that top as of the atom's charge, and a spectrum that is counted from the Fermi level would lie higher.", "The energies are the calculation's own, with no measured line to set their scale. In the supercell, the DFT code's search for a lower state of the electrons was off. Satellites, vibrations and surfaces are left out.", "The remaining notes are on the crystal's structure and ground state.", "In a wide-gap oxide of Ti, V, Nb, Ta, Mo or W, the gap in r²SCAN is typically 0 to 15% below the measured edge of absorption, by our tests."], "structure": {"cell": {"a": 4.739, "c": 9.189}, "sites": [["Zn", "2a", 0, 0, 0], ["Ta", "4e", 0, 0, 0.332], ["O", "4f", 0.3109, 0.3109, 0], ["O", "8j", 0.2957, 0.2957, 0.323]], "relaxed_in": "r²SCAN", "starting_structure": "a calculated one from the Materials Cloud three-dimensional crystals database, as copied in the data set Massive Atomic Diversity"}, "values": {"binding_energy_from_the_valence_band_top_eV": 1016.21, "counted_from": "the valence band's top"}, "ground_state": {"method": "r²SCAN", "program": "dft", "energy_above_hull_meV_per_atom": 7, "magnetic_order": "none"}, "notes_on_the_results": {"notes": ["The same calculation in plain r²SCAN gives 1022.19 eV. Part of that difference is the core's own, and alike in all of the element's crystals.", "The remaining notes are on the crystal's structure and ground state.", "The crystal lies 7 meV per atom above another structure of this formula, a measured one (COD 2002311) in space group Pbcn."]}, "run_times": {"this_property": ["HSE06 single point (18 atoms, 36 k-points): 27 s on 16 vCPUs (AMD EPYC).", "r²SCAN DFPT permittivity and Born charges with their ground state (18 atoms, 75 k-points, 144-point k-mesh for the field's response in a reduced basis): 33 s on 16 vCPUs (AMD EPYC).", "pydefect, image-charge correction: 2 s on 4 vCPUs (Intel Xeon).", "HSE06 ΔSCF core-level binding energy from a ground state and a spin-polarised core-hole run (72 atoms, 9 k-points): 28 min on 16 vCPUs (Intel Xeon).", "r²SCAN single point (18 atoms, 36 k-points): 8 s on 4 vCPUs (Intel Xeon).", "r²SCAN ΔSCF core-level binding energy from a ground state and a spin-polarised core-hole run (72 atoms, 9 k-points): 58 s on 16 vCPUs (Intel Xeon).", "Together these used 8.1 vCPU-hours."]}}